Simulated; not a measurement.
{"formula": "CsK2TlI4", "space_group": "P2/m", "property": "relaxed structure and formation energy", "method": {"name": "r²SCAN+rVV10", "program": "our DFT code"}, "notes": ["A learned potential took the relaxation's first steps, and DFT finished it. No distortion of lower symmetry was looked for, except any that an order of spins or orbitals brings, so the crystal may be unstable against one.", "The values with spin–orbit coupling rest on a further run, with no atom moved. All the others leave it out. In our tests on six compounds, our DFT code and VASP differed by 0.01 eV per atom on average in the coupling's effect on the formation energy.", "The hull is built from a list of measured and predicted phases of these elements, in the same method. Most of those were relaxed by a learned potential and then loosely by DFT, which in a few left the potential's cell as it was.", "Without spin–orbit coupling, which lowers free atoms of Tl, Pb, Bi and Po, the cohesive energy is too high.", "A label such as K1 counts that element's sites, in the structure's order.", "The formation energy is relative to bcc Cs, bcc K, hcp Tl and solid I₂.", "Our list of phases has no other structure of this formula, so none was compared.", "Without spin–orbit coupling, the gap in r²SCAN+rVV10 of a halide of Tl or Pb is typically about 10% too narrow.", "With spin–orbit coupling a gap in r²SCAN+rVV10 is usually too narrow, so it needn't be nearer the real one than the gap without."], "values": {"formation_energy_eV_per_atom": -1.448, "energy_above_hull_meV_per_atom": 30, "cohesive_energy_eV_per_atom": 2.8, "band_gap_eV": 3.79, "gap_is_direct": false, "least_direct_gap_eV": 3.9, "density_g_per_cm3": 4.16, "volume_Å3_per_atom": 46.02, "magnetic_order": "none", "formation_energy_with_spin_orbit_eV_per_atom": -1.416, "band_gap_with_spin_orbit_eV": 3.38, "least_direct_gap_with_spin_orbit_eV": 3.45, "dimensions_of_bonding": 3, "is_polar": false, "nearest_neighbours_Å": {"K–I": 3.45, "Tl–I": 3.58, "Cs–I": 3.71}, "neighbours": {"Cs": "6 I (2 at 3.71 and 4 at 3.72 Å) [CsI₆ octahedron, angles 85 to 95°]", "K1": "6 I at 3.59 Å [KI₆ octahedron, angles 86 to 94°]", "K2": "6 I at 3.45 Å [KI₆ octahedron, angles 86 to 94°]", "Tl": "6 I at 3.58 Å [TlI₆ octahedron, angles 85 to 95°]", "I1": "3 K (1 at 3.45 and 2 at 3.59 Å), 2 Tl at 3.58 Å and 1 Cs at 3.71 Å", "I2": "3 K (2 at 3.45 and 1 at 3.59 Å), 1 Tl at 3.58 Å and 2 Cs at 3.72 Å"}, "lowest_mixture_of_other_formulas": [{"formula": "KI", "space_group": "Fm-3m", "share_of_atoms": 0.5, "formation_energy_eV_per_atom": -1.693, "structure_is_from": "the Materials Project"}, {"formula": "CsI", "space_group": "Pm-3m", "share_of_atoms": 0.25, "formation_energy_eV_per_atom": -1.802, "structure_is_from": "the Materials Project"}, {"formula": "TlI", "space_group": "Cmcm", "share_of_atoms": 0.25, "formation_energy_eV_per_atom": -0.724, "structure_is_from": "the Materials Project"}], "energy_above_that_mixture_meV_per_atom": 30}, "structure": {"cell": {"a": 8.752, "b": 5.037, "c": 8.839, "beta": 109.12}, "sites": [["Cs", "1a", 0, 0, 0], ["K", "1f", 0, 0.5, 0.5], ["K", "1g", 0.5, 0, 0.5], ["Tl", "1e", 0.5, 0.5, 0], ["I", "2m", 0.2596, 0, 0.7415], ["I", "2n", 0.2692, 0.5, 0.2681]], "relaxed_in": "r²SCAN+rVV10", "before_relaxation": {"source": "a calculated one from the Alexandria database", "space_group": "P2/m", "cell": {"a": 8.967, "b": 5.167, "c": 8.986, "beta": 109.31}, "sites": [["Cs", "1a", 0, 0, 0], ["K", "1f", 0, 0.5, 0.5], ["K", "1g", 0.5, 0, 0.5], ["Tl", "1e", 0.5, 0.5, 0], ["I", "2m", 0.2595, 0, 0.7432], ["I", "2n", 0.2681, 0.5, 0.2654]]}}, "notes_on_the_results": {"notes": ["Through its 6 I, Tl shares edges with 2 Tl. That count leaves out Cs and K.", "No moments survive from a start with parallel spins.", "The band gap is indirect, from the zone-boundary point k = (0, 0, 0.5) to the zone-boundary point k = (0.5, 0, 0). The least direct gap lies at the zone-boundary point k = (0.5, 0, 0). Here k is in the reciprocal axes of the conventional cell."], "on_the_method": {"known_error": "On compounds with a large volume per atom in our tests, it missed measured formation enthalpies by 0.06 eV per atom and volumes by 1.7% on average. Its competing phases and elements may have used any of our builds. Put on one zero, their energies agreed within 0.13 meV per atom in nine of ten, but about one magnetic run in fifty ended in another state."}}, "run_times": {"relaxation_and_ground_state": ["The learned potential PET-MAD, first guess at the structure, which DFT may not use (8 atoms): 14 s on 4 vCPUs (Intel Xeon).", "Our DFT code, r²SCAN+rVV10 single point, 2 runs (8 atoms): 8 s (16 k-points) and 28 s (32 k-points, spin-polarised) on 4 vCPUs (Intel Xeon).", "Our DFT code, r²SCAN+rVV10 relaxation, 2 runs (8 atoms): 6 s (32 k-points, 5 steps) and 7 s (120 k-points, 2 steps) on 16 vCPUs (AMD EPYC).", "Our DFT code, r²SCAN+rVV10 single point with band energies (8 atoms, 32 k-points, bands at 47 k-points): 5 s on 16 vCPUs (AMD EPYC).", "Our DFT code, r²SCAN+rVV10 single point with band energies (8 atoms, 32 k-points, bands at 11 k-points): 13 s on 4 vCPUs (Intel Xeon).", "Our DFT code, r²SCAN+rVV10+SOC single point with band energies, 2 runs (8 atoms, 16 k-points): 14 s (bands at 11 k-points) and 21 s (with a search for the band edges over many further k-points) on 16 vCPUs (Intel Xeon).", "Together these used 18 vCPU-minutes."]}}